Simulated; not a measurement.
{"formula": "CuV2O6", "space_group": "P-1", "property": "orbital make-up of the electronic states", "method": {"name": "r²SCAN, with Löwdin's projections of the states", "program": "our DFT code", "known_error": "In our tests on 61 crystals, our DFT code and VASP agreed within 0.05 eV on a centre and 1 point on a share nine times in ten, but another choice of orbitals often changes a share by 10 to 60% of itself, and typically moves a centre by 0.1 eV, or by 0.3 for an early metal's d and 0.7 for a metal's p."}, "notes": ["Our DFT code projects the states on free atoms' orbitals, made orthogonal by Löwdin's method, and our own script averages over energy, so counts and shares are approximate.", "A shell's centre is the mean energy of the middle 80% of its filled states, over all its element's atoms, and its marks are the means around their 10% and 90% points. Its count includes its share of the bonds, so a formally empty shell has one too.", "What a shell has below the lowest energy that is counted, as in the 2s bands of N, O and F, is left out, so its count can be short.", "Energies are from the valence-band top, and states are counted down to −12 eV. A shell may have gaps between its marks, so its centre is a mean and needn't be a level. Weight in a distant band can pull a mark far out, and the centre too.", "The shares of the highest filled and the lowest empty state are means over any states that are degenerate with them. Those within 0.3 eV can differ, since a flatter band nearby can outweigh that state.", "The rest of the states lies in shells that aren't named, such as most elements' outer s, or in no orbital, as between the atoms. Most metals' empty p shells aren't projected on, so their neighbours' counts and shares take in part of that weight.", "The remaining notes are on the crystal's structure and ground state.", "r²SCAN can choose the wrong magnetic order, or give one to a crystal that really has none."], "caution": "The crystal's structure or ground state is in some doubt; see the notes after the results.", "structure": {"cell": {"a": 3.592, "b": 4.904, "c": 6.681, "alpha": 77.6, "beta": 86.51, "gamma": 73.87}, "sites": [["Cu", "1a", 0, 0, 0], ["V", "2i", 0.2122, 0.548, 0.681], ["O", "2i", 0.081, 0.8651, 0.752], ["O", "2i", 0.2856, 0.2825, 0.8877], ["O", "2i", 0.2733, 0.4688, 0.3986]], "relaxed_in": "r²SCAN", "starting_structure": "a calculated one from the Materials Project"}, "values": {"filled_shells": {"Cu 3d": {"electrons_per_atom": 9.1, "centre_eV": -1.99, "lower_mark_eV": -4.6, "upper_mark_eV": -0.6}, "V 3d": {"electrons_per_atom": 2.9, "centre_eV": -3.81, "lower_mark_eV": -5.5, "upper_mark_eV": -1.5}, "O 2p": {"electrons_per_atom": 4.8, "centre_eV": -3.03, "lower_mark_eV": -5.3, "upper_mark_eV": -1.0}}, "shares_within_0.3_eV_of_the_valence_band_top_percent": {"O 2p": 56, "Cu 3d": 30, "V 3d": 9, "the rest": 4}, "shares_within_0.3_eV_of_the_conduction_band_bottom_percent": {"Cu 3d": 49, "V 3d": 24, "O 2p": 20, "the rest": 6}, "shares_of_the_highest_filled_state_percent": {"O 2p": 62, "Cu 3d": 29, "V 3d": 5, "the rest": 4}, "shares_of_the_lowest_empty_state_percent": {"Cu 3d": 51, "V 3d": 27, "O 2p": 16, "the rest": 7}, "other_spins_edge_below_the_valence_band_top_eV": 0.28, "other_spins_edge_above_the_conduction_band_bottom_eV": 0.93, "top_and_bottom_have_opposite_spins": true}, "ground_state": {"method": "r²SCAN", "program": "our DFT code", "energy_above_hull_meV_per_atom": 0, "magnetic_order": "ferromagnetic", "kind_of_order_is_decided_in_this_method": false}, "notes_on_the_results": {"notes": ["The remaining notes are on the crystal's structure and ground state.", "The magnetic order is undecided, since the lowest states are too close to rank with confidence.", "The gap depends on the order: in r²SCAN and on the same k-points, another state, with opposed spins and no net moment, has a gap that is 0.07 eV wider.", "Without a U, the gap in r²SCAN of a compound with moments on an open d shell can be several times too narrow."]}, "run_times": {"this_property": ["Our DFT code, r²SCAN single point with density of states (9 atoms, 168 k-points, 1,728-point k-mesh for the density of states, spin-polarised): 41 s on 16 vCPUs (AMD EPYC)."]}}